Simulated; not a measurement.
{"formula": "Cu2In2Se3S", "space_group": "C2", "property": "band gap under pressure", "method": {"name": "r²SCAN, from cells of slightly less and more volume with the shape and atoms relaxed, at 0 K", "program": "dft", "known_error": "In our tests of r²SCAN on nine mostly stiff crystals without moments, the gap's dE/d ln V was on average 1.0 eV from the measured one and its dE/dP 7 meV per GPa, though a soft crystal's error per GPa can be many times that."}, "notes": ["The remaining notes are on the crystal's structure and ground state.", "r²SCAN puts Cu's and Ag's filled d levels too high, so such a compound's gap is typically 0.6 to 1.1 eV too narrow, and can close."], "values": {"gap_slope_with_pressure_meV_per_GPa": 37.9, "gap_slope_with_log_volume_eV": -2.43, "least_direct_gap_slope_with_log_volume_eV": -2.43, "hydrostatic_bulk_modulus_GPa": 64.1}, "structure": {"cell": {"a": 12.877, "b": 5.727, "c": 5.735, "beta": 116.41}, "sites": [["Cu", "4c", 0.1179, 0, 0.8516], ["In", "4c", 0.1237, 0.4809, 0.3778], ["Se", "2a", 0, 0.7673, 0], ["Se", "4c", 0.2502, 0.2363, 0.2174], ["S", "2b", 0, 0.215, 0.5]], "relaxed_in": "r²SCAN", "starting_structure": "a calculated one, made by putting other elements into a structure from the Materials Project or the Crystallography Open Database and relaxing it with the learned potential PET-OMat"}, "ground_state": {"method": "r²SCAN", "program": "dft", "energy_above_hull_meV_per_atom": 2, "band_gap_eV": 0.15, "magnetic_order": "none"}, "notes_on_the_results": {"notes": ["With 1% less and more volume (steps of 0.01 in ln V), and the shape and atoms relaxed, the pressure changes by +0.66 and −0.62 GPa, which is a bulk modulus of 64.1 GPa. Each 1% of volume changes a by 0.34%, b by 0.34% and c by 0.34%, and the angles too.", "The r²SCAN gap changes by +25 meV when squeezed and by −24 meV when stretched, so dE/d ln V is −2.43 eV and dE/dP is 37.9 meV per GPa.", "The gap stays direct, so the least direct gap has nearly the same slope."]}, "run_times": {"this_property": ["r²SCAN relaxation in a fixed cell, 7 runs (8 atoms, 200 k-points): from 22 s (1 step) to 1.8 min (7 steps) on 16 vCPUs (AMD EPYC), summing to 6.3 min.", "r²SCAN single point with band energies, 3 runs (8 atoms, 128 k-points, bands at 172 k-points): 20 to 24 s each on 16 vCPUs (AMD EPYC), summing to 68 s.", "Together these used 2.0 vCPU-hours."]}}